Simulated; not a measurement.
{"series": "NH, at the vacancy that O99 leaves in a stack of HfO₂/SiO₂ on Si(001), and in stacks of the same bonding, by the channel's share of Ge", "what_changes": "the channel's share of Ge", "about": "These values are gathered from the members' own records, and the series may have further members that aren't given here. A pair of members is compared in the methods that have both. The methods disagree on it if two put it in opposite orders, each by more than any stated margin, and it's otherwise too close to tell if one is within that margin. Signs are counted likewise. A percentage is null where the mean size is within the margin. Agreement between methods doesn't show that they're right.", "quantities": [{"quantity": "the binding energy against the free atoms or radicals, in eV, with the Fermi level at mid-gap in the material that each member names", "methods_and_checks": [{"for": ["0%: a vacancy of O, with Si"], "about": "Plane-wave PAW DFT, with waves that fade out about a cutoff of 510 eV and end at 561, the one k-point (¼, ¼, ¼) and 0.01 eV of Gaussian smearing. The meta-GGA r²SCAN and the screened hybrid HSE06 each relaxed all the atoms, at a fixed lattice. The learned potential PET-MAD proposed the forms. Each defect is in its lowest held charge, and a group such as OH is whole unless a note says otherwise. A layer's band edges are calculated apart, in the same functional on a k-mesh, and lined up by the potential at its inner atoms. They are the bulk material's, and lack a thin layer's confinement, though a monolayer's are those of the lone sheet. A crystal's have r²SCAN's shift from spin–orbit coupling, which nothing else has, and a glass's lie in the tails of its bands. Against 10 measured activation energies of H₂'s reaction with dangling bonds and of the H's loss, with zero-point terms, HSE06 was 0.35 eV off on average (16% of their size). That missed our marks, but beat predicting no change between like cases. The others' mean misses were: HISS 0.36 eV (17%), r²SCAN 0.39 eV (18%). At the Si and Ge of a channel, its barriers counted from H₂ in the gas were on average 0.33 eV too low (21%), and its energies to free an H atom 0.48 eV too high (18%). Some of the measured barriers count from H₂ dissolved in the oxide, which could move that first error by 0.1 eV (6%) either way. Those are all in Si, SiGe, SiC or SiO₂, and no other material's, passivant's or step's energy was checked. r²SCAN's anharmonic X–H stretches were on average 2.6% from 12 measured ones, some of them on free surfaces. That failed our check, as it did no better between like cases than predicting no change. Against 10 measured levels of dangling bonds at Si and SiC under SiO₂, HSE06 was 0.58 eV off on average (28% of the gap). That failed our check, as it did no better between like cases than predicting no change. On Si its +1/0 levels were on average 0.31 eV too low (28%), and its 0/−1 levels 0.13 eV too high (12%). On SiC those of a C adatom over a second-layer C, which may not be the measured centre, were 2.01 eV too high (62%). Against 46 measured levels of main-group defects in bulk crystals, placed in the middle of such stacks' channels, HSE06 gave a value for 43, and was 0.13 eV off on average (7% of the gap). That missed our marks, but beat predicting no change between like cases. Against 24 measured levels of transition metals placed likewise, HSE06 was 0.18 eV off on average (13% of the gap). That passed our check. Against 9 measured levels in insulators, which are less surely assigned, HSE06 gave a value for 7, and was 0.54 eV off on average (8% of the insulator's calculated gap), mostly too low. That missed our marks, but beat predicting no change between like cases. Against 36 measured valence offsets at insulators, HSE06 was 0.73 eV off on average (36% of their size), mostly too low. That missed our marks, but beat predicting no change between like cases. HSE06's isotropic hyperfine couplings were a median of 22% from 9 measured ones. That missed our marks, but beat predicting no change between like cases. For HfO₂/SiO₂ on Si(001), the HSE06 barrier for holes from Si into amorphous SiO₂, as a mean over its interfaces, is 0.61 eV (14%) under the median of 4 laboratories' measurements. For HfO₂/SiO₂ on Si(001), the HSE06 barrier for holes from amorphous HfO₂ into amorphous SiO₂, as a mean over its interfaces, is 0.54 eV (53%) under the median of 2 laboratories' measurements. For HfO₂/SiO₂ on Si(001), the HSE06 barrier for electrons from the valence edge of Si into amorphous SiO₂, as a mean over its interfaces, is 0.63 eV (15%) under the median of 2 laboratories' measurements. "}, {"for": ["25%: a vacancy of O, with Si₀.₇₅Ge₀.₂₅"], "about": "Plane-wave PAW DFT, with waves that fade out about a cutoff of 510 eV and end at 561, the one k-point (¼, ¼, ¼) and 0.01 eV of Gaussian smearing. The meta-GGA r²SCAN and the screened hybrid HSE06 each relaxed all the atoms, at a fixed lattice. The learned potential PET-MAD proposed the forms. Each defect is in its lowest held charge, and a group such as OH is whole unless a note says otherwise. A layer's band edges are calculated apart, in the same functional on a k-mesh, and lined up by the potential at its inner atoms. They are the bulk material's, and lack a thin layer's confinement, though a monolayer's are those of the lone sheet. A crystal's have r²SCAN's shift from spin–orbit coupling, which nothing else has, and a glass's lie in the tails of its bands. Against 10 measured activation energies of H₂'s reaction with dangling bonds and of the H's loss, with zero-point terms, HSE06 was 0.35 eV off on average (16% of their size). That missed our marks, but beat predicting no change between like cases. The others' mean misses were: HISS 0.36 eV (17%), r²SCAN 0.39 eV (18%). At the Si and Ge of a channel, its barriers counted from H₂ in the gas were on average 0.33 eV too low (21%), and its energies to free an H atom 0.48 eV too high (18%). Some of the measured barriers count from H₂ dissolved in the oxide, which could move that first error by 0.1 eV (6%) either way. Those are all in Si, SiGe, SiC or SiO₂, and no other material's, passivant's or step's energy was checked. r²SCAN's anharmonic X–H stretches were on average 2.6% from 12 measured ones, some of them on free surfaces. That failed our check, as it did no better between like cases than predicting no change. Against 10 measured levels of dangling bonds at Si and SiC under SiO₂, HSE06 was 0.58 eV off on average (28% of the gap). That failed our check, as it did no better between like cases than predicting no change. On Si its +1/0 levels were on average 0.31 eV too low (28%), and its 0/−1 levels 0.13 eV too high (12%). On SiC those of a C adatom over a second-layer C, which may not be the measured centre, were 2.01 eV too high (62%). Against 46 measured levels of main-group defects in bulk crystals, placed in the middle of such stacks' channels, HSE06 gave a value for 43, and was 0.13 eV off on average (7% of the gap). That missed our marks, but beat predicting no change between like cases. Against 24 measured levels of transition metals placed likewise, HSE06 was 0.18 eV off on average (13% of the gap). That passed our check. Against 9 measured levels in insulators, which are less surely assigned, HSE06 gave a value for 7, and was 0.54 eV off on average (8% of the insulator's calculated gap), mostly too low. That missed our marks, but beat predicting no change between like cases. Against 36 measured valence offsets at insulators, HSE06 was 0.73 eV off on average (36% of their size), mostly too low. That missed our marks, but beat predicting no change between like cases. HSE06's isotropic hyperfine couplings were a median of 22% from 9 measured ones. That missed our marks, but beat predicting no change between like cases. For HfO₂/SiO₂ on Si₀.₇₅Ge₀.₂₅(001), the HSE06 barrier for holes from amorphous HfO₂ into amorphous SiO₂, as a mean over its interfaces, is 0.54 eV (53%) under the median of 2 laboratories' measurements. "}], "members": [{"member": "0%: a vacancy of O, with Si", "note": "Bare: In r²SCAN the search found a lower electronic state for charge −2, whose energy is given without a relaxation of its own.", "HSE06": 5.23, "HISS": 5.36, "r²SCAN": 5.36}, {"member": "25%: a vacancy of O, with Si₀.₇₅Ge₀.₂₅", "HSE06": 5.3, "HISS": 5.42, "r²SCAN": 5.43}], "agreement": {"margin": 0.05, "all methods": {"on_each_member's_sign": {"agree": 2, "disagree": 0}, "on_each_pair's_order": {"agree": 1, "disagree": 0}}, "HISS against HSE06": {"on_each_member's_sign": {"agree": 2, "disagree": 0}, "on_each_pair's_order": {"agree": 1, "disagree": 0}, "mean_difference": 0.125, "mean_absolute_difference_as_percent_of_the_mean_size": 2.4, "mean_absolute_difference_in_changes_between_members_as_percent_of_their_mean_size": 14.3}, "r²SCAN against HSE06": {"on_each_member's_sign": {"agree": 2, "disagree": 0}, "on_each_pair's_order": {"agree": 1, "disagree": 0}, "mean_difference": 0.13, "mean_absolute_difference_as_percent_of_the_mean_size": 2.5, "mean_absolute_difference_in_changes_between_members_as_percent_of_their_mean_size": 0.0}}}, {"quantity": "the energy that passivation takes up, in eV, with atoms exchanged with their elements and the Fermi level at mid-gap in the material that each member names", "methods_and_checks": [{"for": ["0%: a vacancy of O, with Si"], "about": "Plane-wave PAW DFT, with waves that fade out about a cutoff of 510 eV and end at 561, the one k-point (¼, ¼, ¼) and 0.01 eV of Gaussian smearing. The meta-GGA r²SCAN and the screened hybrid HSE06 each relaxed all the atoms, at a fixed lattice. The learned potential PET-MAD proposed the forms. Each defect is in its lowest held charge, and a group such as OH is whole unless a note says otherwise. A layer's band edges are calculated apart, in the same functional on a k-mesh, and lined up by the potential at its inner atoms. They are the bulk material's, and lack a thin layer's confinement, though a monolayer's are those of the lone sheet. A crystal's have r²SCAN's shift from spin–orbit coupling, which nothing else has, and a glass's lie in the tails of its bands. Against 10 measured activation energies of H₂'s reaction with dangling bonds and of the H's loss, with zero-point terms, HSE06 was 0.35 eV off on average (16% of their size). That missed our marks, but beat predicting no change between like cases. The others' mean misses were: HISS 0.36 eV (17%), r²SCAN 0.39 eV (18%). At the Si and Ge of a channel, its barriers counted from H₂ in the gas were on average 0.33 eV too low (21%), and its energies to free an H atom 0.48 eV too high (18%). Some of the measured barriers count from H₂ dissolved in the oxide, which could move that first error by 0.1 eV (6%) either way. Those are all in Si, SiGe, SiC or SiO₂, and no other material's, passivant's or step's energy was checked. r²SCAN's anharmonic X–H stretches were on average 2.6% from 12 measured ones, some of them on free surfaces. That failed our check, as it did no better between like cases than predicting no change. Against 10 measured levels of dangling bonds at Si and SiC under SiO₂, HSE06 was 0.58 eV off on average (28% of the gap). That failed our check, as it did no better between like cases than predicting no change. On Si its +1/0 levels were on average 0.31 eV too low (28%), and its 0/−1 levels 0.13 eV too high (12%). On SiC those of a C adatom over a second-layer C, which may not be the measured centre, were 2.01 eV too high (62%). Against 46 measured levels of main-group defects in bulk crystals, placed in the middle of such stacks' channels, HSE06 gave a value for 43, and was 0.13 eV off on average (7% of the gap). That missed our marks, but beat predicting no change between like cases. Against 24 measured levels of transition metals placed likewise, HSE06 was 0.18 eV off on average (13% of the gap). That passed our check. Against 9 measured levels in insulators, which are less surely assigned, HSE06 gave a value for 7, and was 0.54 eV off on average (8% of the insulator's calculated gap), mostly too low. That missed our marks, but beat predicting no change between like cases. Against 36 measured valence offsets at insulators, HSE06 was 0.73 eV off on average (36% of their size), mostly too low. That missed our marks, but beat predicting no change between like cases. HSE06's isotropic hyperfine couplings were a median of 22% from 9 measured ones. That missed our marks, but beat predicting no change between like cases. For HfO₂/SiO₂ on Si(001), the HSE06 barrier for holes from Si into amorphous SiO₂, as a mean over its interfaces, is 0.61 eV (14%) under the median of 4 laboratories' measurements. For HfO₂/SiO₂ on Si(001), the HSE06 barrier for holes from amorphous HfO₂ into amorphous SiO₂, as a mean over its interfaces, is 0.54 eV (53%) under the median of 2 laboratories' measurements. For HfO₂/SiO₂ on Si(001), the HSE06 barrier for electrons from the valence edge of Si into amorphous SiO₂, as a mean over its interfaces, is 0.63 eV (15%) under the median of 2 laboratories' measurements. "}, {"for": ["25%: a vacancy of O, with Si₀.₇₅Ge₀.₂₅"], "about": "Plane-wave PAW DFT, with waves that fade out about a cutoff of 510 eV and end at 561, the one k-point (¼, ¼, ¼) and 0.01 eV of Gaussian smearing. The meta-GGA r²SCAN and the screened hybrid HSE06 each relaxed all the atoms, at a fixed lattice. The learned potential PET-MAD proposed the forms. Each defect is in its lowest held charge, and a group such as OH is whole unless a note says otherwise. A layer's band edges are calculated apart, in the same functional on a k-mesh, and lined up by the potential at its inner atoms. They are the bulk material's, and lack a thin layer's confinement, though a monolayer's are those of the lone sheet. A crystal's have r²SCAN's shift from spin–orbit coupling, which nothing else has, and a glass's lie in the tails of its bands. Against 10 measured activation energies of H₂'s reaction with dangling bonds and of the H's loss, with zero-point terms, HSE06 was 0.35 eV off on average (16% of their size). That missed our marks, but beat predicting no change between like cases. The others' mean misses were: HISS 0.36 eV (17%), r²SCAN 0.39 eV (18%). At the Si and Ge of a channel, its barriers counted from H₂ in the gas were on average 0.33 eV too low (21%), and its energies to free an H atom 0.48 eV too high (18%). Some of the measured barriers count from H₂ dissolved in the oxide, which could move that first error by 0.1 eV (6%) either way. Those are all in Si, SiGe, SiC or SiO₂, and no other material's, passivant's or step's energy was checked. r²SCAN's anharmonic X–H stretches were on average 2.6% from 12 measured ones, some of them on free surfaces. That failed our check, as it did no better between like cases than predicting no change. Against 10 measured levels of dangling bonds at Si and SiC under SiO₂, HSE06 was 0.58 eV off on average (28% of the gap). That failed our check, as it did no better between like cases than predicting no change. On Si its +1/0 levels were on average 0.31 eV too low (28%), and its 0/−1 levels 0.13 eV too high (12%). On SiC those of a C adatom over a second-layer C, which may not be the measured centre, were 2.01 eV too high (62%). Against 46 measured levels of main-group defects in bulk crystals, placed in the middle of such stacks' channels, HSE06 gave a value for 43, and was 0.13 eV off on average (7% of the gap). That missed our marks, but beat predicting no change between like cases. Against 24 measured levels of transition metals placed likewise, HSE06 was 0.18 eV off on average (13% of the gap). That passed our check. Against 9 measured levels in insulators, which are less surely assigned, HSE06 gave a value for 7, and was 0.54 eV off on average (8% of the insulator's calculated gap), mostly too low. That missed our marks, but beat predicting no change between like cases. Against 36 measured valence offsets at insulators, HSE06 was 0.73 eV off on average (36% of their size), mostly too low. That missed our marks, but beat predicting no change between like cases. HSE06's isotropic hyperfine couplings were a median of 22% from 9 measured ones. That missed our marks, but beat predicting no change between like cases. For HfO₂/SiO₂ on Si₀.₇₅Ge₀.₂₅(001), the HSE06 barrier for holes from amorphous HfO₂ into amorphous SiO₂, as a mean over its interfaces, is 0.54 eV (53%) under the median of 2 laboratories' measurements. "}], "members": [{"member": "0%: a vacancy of O, with Si", "note": "Bare: In r²SCAN the search found a lower electronic state for charge −2, whose energy is given without a relaxation of its own.", "HSE06": -1.76, "HISS": -2.06, "r²SCAN": -1.91}, {"member": "25%: a vacancy of O, with Si₀.₇₅Ge₀.₂₅", "HSE06": -1.83, "HISS": -2.12, "r²SCAN": -1.97}], "agreement": {"margin": 0.05, "all methods": {"on_each_member's_sign": {"agree": 2, "disagree": 0}, "on_each_pair's_order": {"agree": 1, "disagree": 0}}, "HISS against HSE06": {"on_each_member's_sign": {"agree": 2, "disagree": 0}, "on_each_pair's_order": {"agree": 1, "disagree": 0}, "mean_difference": -0.295, "mean_absolute_difference_as_percent_of_the_mean_size": 16.4, "mean_absolute_difference_in_changes_between_members_as_percent_of_their_mean_size": 14.3}, "r²SCAN against HSE06": {"on_each_member's_sign": {"agree": 2, "disagree": 0}, "on_each_pair's_order": {"agree": 1, "disagree": 0}, "mean_difference": -0.145, "mean_absolute_difference_as_percent_of_the_mean_size": 8.1, "mean_absolute_difference_in_changes_between_members_as_percent_of_their_mean_size": 14.3}}}]}